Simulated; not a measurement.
{"material": "amorphous Al₅₅Si₃₇Ti₈ oxide", "family": "amorphous high-κ oxides", "design": {"base": "Al", "second": "Ti", "second_percent": 8, "third": "Si", "third_percent": 37, "fourth": null, "fourth_percent": 0, "nitrogen": 0}, "nominal_atomic_percent": {"Al": 20.18, "O": 63.3, "Si": 13.58, "Ti": 2.94}, "method": "One cell of this glass, which learned potentials quenched from the melt and DFT then relaxed. One cell's values scatter about the glass's. Springs kept the hot anions from pairing. So fast a quench leaves more disorder than a real glass has, and the composition may really crystallise or unmix. VASP then calculated the cells in r²SCAN+rVV10 at one k-point, without spin. A cell counts as relaxed if no force is over 0.15 eV/Å. A learned potential proposes how the ions follow a strain or a field, and directions in which it slides are pinned. That can leave one cell's modulus a fifth too high. The moduli are Voigt's averages, an upper bound. Neighbours are counted within 1.32 times the cation's usual distance to its three nearest anions, and their means are over the cations. The mean bond length averages each kind of bond's median. The formation energy is from the elements' crystals and molecules, whose runs had their own cutoff and k-meshes, with no correction. The electrons' responses are plain r²SCAN's. The spectrum is of independent electrons on a finer mesh, with the empty bands raised by HSE06's shift. Tauc's line is fitted where α is 30,000 to 100,000 per cm, and no gap is given where it ends well below the cells' lowest transitions. The index is at 633 nm, from ε∞ in a finite field, with that spectrum's dispersion.", "check_against_measurements": {"summary": "Against measurements on dense films and bulk glasses of oxides and oxynitrides, this method's mean error, and its root-mean-square error in a change, were: density 1% low and 5% (45 cases); Young's modulus 18% low and 21% (29 cases); index 1% high and 3% (34 cases); dielectric constant κ 3% low and 37% (76 cases); Tauc gap 13% low and 23% (31 cases, and 1 with no value). Over amorphous materials of all sorts, they were 1% high and 2% for 50 bond lengths, and 1% high and 13% for 53 coordination numbers. No formation energy or thermal conductivity was compared.", "properties": {"density": {"bar": "met", "least_change_taken_as_resolved": "12%"}, "Young's modulus": {"bar": "missed, with an error in a change of 21% (23% among films), against a bar of 11% and 64% for predicting no change", "least_change_taken_as_resolved": "26%"}, "refractive index": {"bar": "missed, with an error in a change of 4.1% among films, against a bar of 3.5% and 19% for predicting no change", "least_change_taken_as_resolved": "7%"}, "dielectric constant κ": {"bar": "missed, with an error in a change of 37% (45% among films), against a bar of 15% and 90% for predicting no change", "least_change_taken_as_resolved": "57%"}, "Tauc gap": {"bar": "missed, with an error in a change of 23%, against a bar of 9% and 39% for predicting no change", "least_change_taken_as_resolved": "26%"}, "mean bond length": {"bar": "missed, with an error in a change of 2.7% among films, against a bar of 2% and 22% for predicting no change", "least_change_taken_as_resolved": "4%"}, "mean coordination number": {"bar": "missed, with an error in a change of 13% (15% among films), against a bar of 10% and 69% for predicting no change", "least_change_taken_as_resolved": "17%"}}}, "atoms_in_the_cell": {"Al": 20, "O": 64, "Si": 14, "Ti": 3}, "density_g_per_cm3": 2.749, "youngs_modulus_gpa": 90.947, "mean_coordination": 4.27, "mean_bond_length_angstrom": 1.738, "formation_energy_ev_per_atom": -3.074, "bulk_modulus_gpa": 65.648, "shear_modulus_gpa": 35.831, "failures": [], "structure_from_the_learned_potential": {"cubic_cell_side_angstrom": 10.848, "positions_angstrom": {"Al": [[2.431, 4.458, 4.59], [3.979, 8.05, 1.975], [9.952, 6.55, 1.877], [0.076, 9.192, 4.56], [6.96, 9.224, 7.766], [2.356, 10.145, 6.251], [2.924, 2.494, 10.61], [4.833, 0.148, 7.028], [8.268, 6.055, 4.12], [6.139, 1.657, 3.077], [0.08, 0.463, 10.182], [0.494, 7.196, 10.522], [8.153, 6.769, 6.943], [4.011, 3.55, 7.394], [10.624, 0.588, 6.903], [7.846, 0.784, 9.789], [4.041, 9.572, 9.132], [6.65, 9.797, 1.553], [9.531, 9.253, 8.506], [8.971, 6.545, 9.712]], "O": [[1.638, 6.515, 9.459], [6.48, 7.403, 7.838], [8.654, 8.462, 7.194], [8.716, 7.39, 2.882], [7.504, 5.385, 1.077], [2.694, 9.152, 2.014], [6.592, 0.054, 0.033], [6.772, 9.094, 3.476], [7.257, 7.081, 5.298], [0.482, 7.714, 1.4], [8.629, 5.763, 8.261], [5.655, 8.267, 1.268], [10.713, 10.56, 8.466], [2.124, 1.624, 3.953], [9.312, 5.927, 5.641], [7.42, 2.963, 6.303], [10.035, 6.007, 0.2], [4.034, 10.198, 10.734], [7.593, 7.467, 10.327], [2.538, 8.671, 5.404], [3.024, 4.233, 0.009], [0.9, 4.162, 8.414], [4.654, 7.263, 6.127], [3.298, 6.715, 1.083], [9.117, 0.991, 6.237], [0.647, 10.272, 5.886], [0.422, 9.827, 2.996], [8.385, 9.735, 1.775], [0.904, 1.878, 7.107], [0.273, 2.952, 2.676], [7.202, 2.138, 8.868], [4.789, 2.176, 3.996], [7.397, 1.259, 4.198], [5.618, 4.228, 7.754], [3.165, 10.323, 7.792], [2.741, 6.085, 4.78], [3.233, 5.273, 7.696], [0.85, 6.276, 6.94], [3.034, 2.703, 8.584], [0.816, 10.027, 0.28], [2.63, 3.929, 2.986], [6.058, 9.751, 6.142], [5.07, 5.904, 10.116], [4.58, 1.924, 10.727], [6.989, 5.025, 3.589], [1.201, 1.843, 9.827], [0.28, 7.422, 4.598], [0.595, 4.64, 4.827], [5.135, 5.118, 1.653], [9.721, 5.2, 3.046], [9.368, 1.04, 10.508], [9.19, 9.41, 4.521], [8.062, 10.16, 8.809], [4.442, 7.884, 3.757], [2.294, 1.843, 1.282], [3.615, 0.454, 5.636], [6.65, 2.904, 1.984], [9.295, 3.068, 4.576], [5.553, 10.146, 8.44], [3.206, 3.264, 5.73], [5.44, 0.28, 2.054], [3.974, 7.856, 8.79], [5.165, 1.898, 7.163], [10.131, 7.957, 9.492]], "Si": [[8.284, 1.996, 5.31], [0.089, 6.154, 5.534], [6.594, 4.478, 2.132], [3.488, 1.847, 4.79], [1.408, 2.628, 8.406], [3.459, 7.445, 5.034], [3.969, 5.383, 0.501], [8.42, 9.026, 3.21], [5.035, 0.514, 0.398], [1.144, 9.306, 1.687], [1.865, 2.55, 2.608], [1.665, 5.574, 8.177], [10.357, 3.859, 3.733], [6.505, 2.818, 7.619]], "Ti": [[6.376, 6.687, 0.407], [4.869, 6.567, 8.094], [5.988, 8.324, 4.992]]}}, "structure_relaxed_by_dft": {"cubic_cell_side_angstrom": 10.826, "positions_angstrom": {"Al": [[2.43, 4.443, 4.566], [3.972, 8.035, 1.979], [9.955, 6.545, 1.892], [0.063, 9.186, 4.549], [6.947, 9.202, 7.764], [2.355, 10.132, 6.234], [2.908, 2.489, 10.572], [4.824, 0.151, 7.023], [8.249, 6.033, 4.109], [6.138, 1.649, 3.069], [0.087, 0.469, 10.169], [0.502, 7.197, 10.514], [8.136, 6.752, 6.932], [4.008, 3.549, 7.369], [10.607, 0.583, 6.89], [7.834, 0.789, 9.789], [4.015, 9.551, 9.116], [6.627, 9.774, 1.555], [9.513, 9.238, 8.503], [8.96, 6.512, 9.701]], "O": [[1.639, 6.51, 9.446], [6.468, 7.388, 7.82], [8.64, 8.442, 7.19], [8.699, 7.371, 2.885], [7.48, 5.379, 1.072], [2.701, 9.154, 2.04], [6.574, 0.057, 0.039], [6.745, 9.084, 3.461], [7.245, 7.061, 5.284], [0.489, 7.714, 1.418], [8.608, 5.736, 8.246], [5.637, 8.249, 1.26], [10.695, 10.542, 8.457], [2.125, 1.613, 3.939], [9.298, 5.917, 5.626], [7.404, 2.962, 6.289], [10.025, 6.003, 0.216], [4.016, 10.178, 10.717], [7.579, 7.457, 10.287], [2.565, 8.658, 5.402], [2.993, 4.227, 10.819], [0.896, 4.165, 8.379], [4.657, 7.23, 6.117], [3.28, 6.702, 1.095], [9.096, 0.984, 6.24], [0.645, 10.243, 5.876], [0.41, 9.843, 2.994], [8.364, 9.705, 1.761], [0.915, 1.871, 7.071], [0.26, 2.924, 2.664], [7.194, 2.137, 8.863], [4.787, 2.185, 3.973], [7.38, 1.234, 4.198], [5.61, 4.235, 7.744], [3.153, 10.312, 7.778], [2.727, 6.069, 4.761], [3.231, 5.267, 7.674], [0.855, 6.287, 6.919], [3.032, 2.705, 8.561], [0.827, 10.005, 0.276], [2.614, 3.917, 2.957], [6.051, 9.734, 6.136], [5.049, 5.89, 10.092], [4.569, 1.93, 10.694], [6.963, 5.008, 3.582], [1.197, 1.845, 9.794], [0.285, 7.419, 4.571], [0.595, 4.627, 4.809], [5.105, 5.07, 1.648], [9.7, 5.187, 3.039], [9.356, 1.041, 10.508], [9.157, 9.392, 4.523], [8.045, 10.142, 8.808], [4.451, 7.846, 3.746], [2.286, 1.817, 1.262], [3.62, 0.455, 5.626], [6.657, 2.883, 1.966], [9.269, 3.057, 4.568], [5.535, 10.115, 8.433], [3.207, 3.26, 5.71], [5.419, 0.281, 2.055], [3.949, 7.838, 8.769], [5.156, 1.902, 7.161], [10.111, 7.934, 9.477]], "Si": [[8.265, 1.985, 5.305], [0.097, 6.149, 5.511], [6.573, 4.458, 2.122], [3.492, 1.843, 4.775], [1.405, 2.63, 8.374], [3.464, 7.418, 5.024], [3.946, 5.368, 0.502], [8.4, 9.006, 3.203], [5.015, 0.52, 0.397], [1.152, 9.307, 1.699], [1.855, 2.53, 2.587], [1.665, 5.578, 8.156], [10.331, 3.841, 3.72], [6.498, 2.823, 7.615]], "Ti": [[6.366, 6.68, 0.393], [4.852, 6.546, 8.078], [5.987, 8.311, 4.985]]}}, "run_times": ["melt and quench on the learned potential PET-MAD-S 1.6 (with VASP's single points, to correct its pressure), 6 runs (98 to 101 atoms): 2,735 to 3,035 s each on 4 vCPUs (Intel Xeon).", "r²SCAN+rVV10 relaxation in VASP, 6 runs (98 to 101 atoms): 186 to 714 s each on 16 vCPUs (AMD EPYC, Intel Xeon).", "r²SCAN response to a field in VASP, 4 runs (98 to 101 atoms): 686 to 3,001 s each on 16 vCPUs (AMD EPYC, Intel Xeon).", "r²SCAN+rVV10 force constants in VASP, 4 runs (98 to 101 atoms): 502 to 2,577 s each on 16 vCPUs (AMD EPYC, Intel Xeon).", "r²SCAN+rVV10 elastic constants in VASP, 6 runs (98 to 101 atoms): 934 to 1,396 s each on 16 vCPUs (AMD EPYC, Intel Xeon).", "HSE06 levels in VASP, 4 runs (98 to 101 atoms): 120 to 285 s each on 16 vCPUs (AMD EPYC, Intel Xeon).", "r²SCAN optical spectrum in VASP, 4 runs (98 to 101 atoms): 298 to 675 s each on 16 vCPUs (AMD EPYC, Intel Xeon)."]}